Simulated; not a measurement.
{"formula": "Mg3Si2As4", "space_group": "C2/c", "property": "electric field gradients and quadrupole couplings", "method": {"name": "r²SCAN", "program": "dft", "known_error": "In our tests on 74 crystals, 83 quadrupole couplings of various elements lay typically 10% from the measured ones, and within 25% four times in five, though small ones can be far off."}, "notes": ["The gradients are for atoms at rest. Vzz is the tensor's principal value of largest size. A coupling is the size of eQVzz/h, for the isotope's tabulated quadrupole moment Q (Stone, IAEA, INDC(NDS)-0833, 2021). A site's number counts its element's sites in the structure's order."], "values": {"sites": {"Mg1": {"Vzz_1e21_V_per_m2": -1.1, "asymmetry": 0.71, "isotope": "25Mg", "quadrupole_coupling_size_MHz": 5.28, "highest_NQR_line_MHz": 1.46}, "Mg2": {"Vzz_1e21_V_per_m2": 0.26, "asymmetry": 0.03, "isotope": "25Mg", "quadrupole_coupling_size_MHz": 1.25, "highest_NQR_line_MHz": 0.374}, "Mg3": {"Vzz_1e21_V_per_m2": -0.23, "asymmetry": 0.2, "isotope": "25Mg", "quadrupole_coupling_size_MHz": 1.09, "highest_NQR_line_MHz": 0.325}, "Si": {"Vzz_1e21_V_per_m2": -2.83, "asymmetry": 0.44}, "As1": {"Vzz_1e21_V_per_m2": -11.4, "asymmetry": 0.03, "Vzz_axis": "at 85° to its shortest bond (to Si)", "isotope": "75As", "quadrupole_coupling_size_MHz": 86.1, "highest_NQR_line_MHz": 43.1}, "As2": {"Vzz_1e21_V_per_m2": 12.2, "asymmetry": 0.41, "Vzz_axis": "towards a neighbouring Si", "isotope": "75As", "quadrupole_coupling_size_MHz": 91.9, "highest_NQR_line_MHz": 47.3}}}, "structure": {"cell": {"a": 8.523, "b": 15.453, "c": 6.659, "beta": 122.87}, "sites": [["Mg", "4e", 0, 0.0562, 0.25], ["Mg", "4e", 0, 0.3248, 0.25], ["Mg", "4e", 0, 0.5636, 0.25], ["Si", "8f", 0.1605, 0.1764, 0.8474], ["As", "8f", 0.2468, 0.3073, 0.7474], ["As", "8f", 0.2479, 0.4448, 0.2619]], "relaxed_in": "r²SCAN", "starting_structure": "a guess, made by putting other elements into another crystal's structure, and relaxing or resizing it with learned potentials"}, "ground_state": {"method": "r²SCAN", "program": "dft", "energy_above_hull_meV_per_atom": 79, "magnetic_order": "none"}, "notes_on_the_results": {"notes": ["By Löwdin's projections, As1's p orbital along the axis of Vzz holds 1.63 electrons, and the two across it 1.27 each on average; As2's p orbital along the axis of Vzz holds 1.25 electrons, and the two across it 1.64 each on average. These counts move charge from anions to cations, so they compare only between sites with like neighbours, and to about 0.03 electron. In our tests such counts followed large changes of a gradient, but not always those of about 10%.", "The remaining notes are on the crystal's structure and ground state.", "At its size, the gap in r²SCAN is typically 20 to 40% too narrow, by our tests, and can be under half the real one."]}, "run_times": {"this_property": ["r²SCAN single point with electric field gradients (18 atoms, 120 k-points): 12 s on 16 vCPUs (AMD EPYC).", "r²SCAN single point (18 atoms, 120 k-points): 14 s on 16 vCPUs (AMD EPYC).", "Together these used 6.9 vCPU-minutes."]}}